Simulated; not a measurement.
{"formula": "Y5PdS4", "space_group": "C2/m", "property": "electric field gradients and quadrupole couplings", "method": {"name": "r²SCAN", "program": "dft", "known_error": "In our tests on 74 crystals, 83 quadrupole couplings of various elements lay typically 10% from the measured ones, and within 25% four times in five, though small ones can be far off."}, "notes": ["The gradients are for atoms at rest. Vzz is the tensor's principal value of largest size. A coupling is the size of eQVzz/h, for the isotope's tabulated quadrupole moment Q (Stone, IAEA, INDC(NDS)-0833, 2021). A site's number counts its element's sites in the structure's order."], "caution": "Some of these results are doubtful; see the notes after them.", "structure": {"cell": {"a": 13.236, "b": 3.896, "c": 9.766, "beta": 119.84}, "sites": [["Y", "2a", 0, 0, 0], ["Y", "4i", 0.201, 0, 0.8031], ["Y", "4i", 0.4004, 0, 0.6008], ["Pd", "2c", 0, 0, 0.5], ["S", "4i", 0.199, 0, 0.2968], ["S", "4i", 0.3989, 0, 0.0948]], "relaxed_in": "r²SCAN", "starting_structure": "a calculated one from the Alexandria database"}, "values": {"sites": {"Y1": {"Vzz_1e21_V_per_m2": -0.36, "asymmetry": 0.92}, "Y2": {"Vzz_1e21_V_per_m2": -4.72, "asymmetry": 0.15}, "Y3": {"Vzz_1e21_V_per_m2": 3.25, "asymmetry": 0.63}, "Pd": {"Vzz_1e21_V_per_m2": null}, "S1": {"Vzz_1e21_V_per_m2": -0.66, "asymmetry": 0.32, "Vzz_axis": "at 52° to its shortest bond (to Y)", "isotope": "33S", "quadrupole_coupling_size_MHz": 1.11, "highest_NQR_line_MHz": 0.563}, "S2": {"Vzz_1e21_V_per_m2": 0.69, "asymmetry": 0.94, "Vzz_axis": "at 57° to its shortest bond (to Y)", "isotope": "33S", "quadrupole_coupling_size_MHz": 1.16, "highest_NQR_line_MHz": 0.66}}}, "ground_state": {"method": "r²SCAN", "program": "dft", "energy_above_hull_meV_per_atom": 22, "magnetic_order": "none"}, "notes_on_the_results": {"notes": ["In 10²¹ V/m², Vzz comes out as −7.15 (asymmetry 0.85) at Pd. That isn't given as a value, since it's what is left of large parts that cancel, on which our codes have disagreed.", "By Löwdin's projections, S1's p orbital along the axis of Vzz holds 1.58 electrons, and the two across it 1.58 each on average; S2's p orbital along the axis of Vzz holds 1.57 electrons, and the two across it 1.58 each on average. These counts move charge from anions to cations, so they compare only between sites with like neighbours, and to about 0.03 electron. In our tests an imbalance of under 0.2 electron followed the gradient poorly.", "At Y1, Y2 and Y3, a coarser mesh of k-points may change the gradient by up to a quarter, or by 0.04 × 10²¹ V/m² where it is small.", "Where the asymmetry is near 1, Vzz's sign and axis say little."]}, "run_times": {"this_property": ["r²SCAN single point with electric field gradients, 2 runs (10 atoms): 16 s (864 k-points) and 33 s (2,100 k-points) on 16 vCPUs (AMD EPYC).", "r²SCAN single point (10 atoms, 432 k-points): 12 s on 16 vCPUs (AMD EPYC).", "Together these used 16 vCPU-minutes."]}}